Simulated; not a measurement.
{"formula": "ScMn6Sn4Ge2", "space_group": "P6/mmm", "property": "Bader charges", "method": {"name": "r²SCAN, with Bader's analysis of the density", "program": "our DFT code", "known_error": "In our tests on over 100 crystals, our DFT code's and VASP's mean charges of an element differed by 0.01 e in the median, and by about 0.3 e at most, in perchlorates, where our DFT code's match a calculation with all the electrons."}, "notes": ["Sites are numbered by element in the order of the structure's list, and are given only where an element's atoms differ by 0.05 e or more.", "A range is over the atoms of one site, which the magnetic order or its distortion makes unlike.", "A Bader charge is not an oxidation state: in a salt it's usually smaller, and in an alloy it also counts how the atoms share the space.", "Our own script averages the atoms' charges, and gives any maximum of the density on a bond between two like atoms of a non-metal or metalloid to those atoms.", "Electrons between the atoms, as in an electride, count as an atom's unless the density has a maximum there.", "The values leave out spin–orbit coupling.", "The remaining notes are on the crystal's structure and ground state.", "r²SCAN puts grey tin, the reference for Sn, about 0.1 eV per atom too far below white tin, the metal (against the real difference in Mehl et al., arXiv:2010.07168). So a metal's formation energy can be about 0.1 eV too high for each Sn atom, as our fit to measured intermetallics also finds, with a wide scatter. That changes its energy above the hull only where elemental Sn is a competing phase.", "r²SCAN can give a metal moments that are too large, or that the real one lacks, and can choose the wrong order.", "r²SCAN's large moments on Mn made several metals' volumes over 5% too large in our tests."], "caution": "The crystal's structure or ground state is in some doubt; see the notes after the results.", "structure": {"cell": {"a": 5.474, "c": 8.677}, "sites": [["Sc", "1a", 0, 0, 0], ["Mn", "6i", 0.5, 0, 0.2296], ["Sn", "2d", "1/3", "2/3", 0.5], ["Sn", "2e", 0, 0, 0.3315], ["Ge", "2c", "1/3", "2/3", 0]], "relaxed_in": "r²SCAN", "starting_structure": "a calculated one from the Materials Project"}, "values": {"mean_charges_e": {"Sc": 1.53, "Mn": 0.28, "Sn": -0.33, "Ge": -0.94}, "charges_of_unlike_sites_e": {"Sn1": {"from": -0.26, "to": -0.19}, "Sn2": -0.44, "Ge": {"from": -0.98, "to": -0.9}}, "mean_basin_volumes_Å3": {"Sc": 12.2, "Mn": 13.3, "Sn": 23.0, "Ge": 20.4}}, "ground_state": {"method": "r²SCAN", "program": "our DFT code", "energy_above_hull_meV_per_atom": 13, "magnetic_order": "antiferromagnetic"}, "notes_on_the_results": {"notes": ["The remaining notes are on the crystal's structure and ground state.", "In its magnetic order, a distortion strains the crystal by up to 0.4% and shifts atoms by up to 0.05 Å, which is averaged out in the structure that is given."]}, "run_times": {"this_property": ["Our DFT code, r²SCAN single point with Bader charges (26 atoms, 300 k-points, spin-polarised): 7.6 min on 16 vCPUs (AMD EPYC)."]}}